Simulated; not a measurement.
{"formula": "Sr2Fe2F10·H2O", "space_group": "Cmce", "property": "Bader charges", "method": {"name": "r²SCAN+U (U = 2.5 eV on Fe), with Bader's analysis of the density", "program": "our DFT code", "known_error": "In our tests on over 100 crystals, our DFT code's and VASP's mean charges of an element differed by 0.01 e in the median, and by about 0.3 e at most, in perchlorates, where our DFT code's match a calculation with all the electrons."}, "notes": ["A Bader charge is not an oxidation state: in a salt it's usually smaller, and in an alloy it also counts how the atoms share the space.", "Our own script averages the atoms' charges, and gives any maximum of the density on a bond between two like atoms of a non-metal or metalloid to those atoms.", "The remaining notes are on the crystal's structure and ground state.", "In our tests on five chlorides and bromides, the gap in r²SCAN with a U was up to 1.5 eV too narrow. We have tested no fluoride, whose gap may be several eV too narrow.", "r²SCAN+U can choose the wrong magnetic order, or give one to a crystal that really has none."], "caution": "The crystal's structure or ground state is in some doubt; see the notes after the results.", "values": {"mean_charges_e": {"Sr": 1.75, "Fe": 2.14, "O": -1.26, "H": 0.67, "F": -0.79}, "mean_basin_volumes_Å3": {"Sr": 16.3, "Fe": 7.3, "O": 15.9, "H": 1.4, "F": 14.3}}, "structure": {"cell": {"a": 7.859, "b": 19.789, "c": 10.789}, "sites": [["Sr", "8e", 0.25, 0.2202, 0.25], ["Sr", "8f", 0, 0.1195, 0.5466], ["Fe", "8e", 0.25, 0.0342, 0.25], ["Fe", "8f", 0, 0.1822, 0.9369], ["O", "8f", 0, 0.0824, 0.9545], ["H", "16g", 0.1024, 0.0588, 0.9246], ["F", "8f", 0, 0.029, 0.212], ["F", "8f", 0, 0.18, 0.7536], ["F", "8f", 0, 0.1992, 0.1129], ["F", "8f", 0, 0.2189, 0.3986], ["F", "16g", 0.2001, 0.1055, 0.3649], ["F", "16g", 0.2112, 0.0342, 0.6248], ["F", "16g", 0.2416, 0.1885, 0.9218]], "relaxed_in": "r²SCAN+U (U = 2.5 eV on Fe)", "starting_structure": "a measured one from the Crystallography Open Database"}, "ground_state": {"method": "r²SCAN+U", "program": "our DFT code", "energy_above_hull_meV_per_atom": 0, "magnetic_order": "antiferromagnetic", "kind_of_order_is_decided_in_this_method": false}, "notes_on_the_results": {"notes": ["The remaining notes are on the crystal's structure and ground state.", "The magnetic order is undecided, since the lowest states are too close to rank with confidence."]}, "run_times": {"this_property": ["Our DFT code, r²SCAN+U single point with Bader charges (68 atoms, 48 k-points, spin-polarised): 4.3 min on 16 vCPUs (AMD EPYC)."]}}